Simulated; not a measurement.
{"formula": "NbON", "space_group": "P2_1/c", "property": "point defect", "of": {"defect": "W on Nb's site"}, "method": {"name": "HSE06 supercell at one k-point, with the atoms held where r²SCAN left them after a search in PBEsol, and corrected for its size", "program": "VASP 6.6.1, with our DFT code for the band gap and the permittivities, and pydefect 0.10.1 for the correction", "known_error": "Twenty donors' levels were 0.13 eV from measured ones on average, but the eight deeper than 0.1 eV were 0.3 off and the worst 1.2."}, "notes": ["Charges from +1 to −1 were calculated, in a supercell of 96 atoms whose images lie 10.4 Å apart. There, at one mean-value k-point, away from Γ, VASP relaxed eleven defect structures with PBEsol, and then, with r²SCAN, the best at each charge that the defect held. A relaxation stops, often at its first step in the second functional, once it is predicted to gain under 4 meV more in the first or 8 meV in the second, and that gain is counted. One that runs out of steps may have up to 50 meV left. The size correction (after Kumagai and Oba) uses a static permittivity of 22 to 40 by axis.", "VASP then ran HSE06 on four of the defect's structures and on the perfect cell, with the atoms held. Those are the states that were stable in r²SCAN or might become so, with any other spin that lay lowest in PBEsol but that neither of the two could hold, and the hybrid hasn't tested any other charge. The valence-band top is the perfect cell's highest level, moved by r²SCAN's step from its k-point to the true top, and the gap of 2.8 eV is HSE06's by our DFT code.", "Only the nearest neighbours are listed, so longer bonds may be left out.", "In such a compound of Nb, HSE06's gap may be too wide as well as too narrow, and the levels' depths err with it.", "Spin–orbit coupling is left out, though it is strong in the 5d shell of W, so any level or spin that involves that shell is less sure.", "The remaining notes are on the crystal's structure and ground state.", "The gap in r²SCAN is typically 20 to 30% too narrow, by our tests."], "caution": "Some of these results are doubtful; see the notes after them.", "structure": {"cell": {"a": 4.982, "b": 5.04, "c": 5.197, "beta": 99.72}, "sites": [["Nb", "4e", 0.2074, 0.0483, 0.2804], ["O", "4e", 0.4394, 0.1782, 0.6503], ["N", "4e", 0.0547, 0.7451, 0.5253]], "relaxed_in": "r²SCAN", "starting_structure": "a measured one from the Crystallography Open Database"}, "values": {"host_band_gap_eV": 2.76, "stable_charges": [1, 0], "further_charges_may_be_stable": true, "transition_levels": [{"charges": "+1/0", "above_valence_band_eV": 2.34, "below_conduction_band_eV": 0.43}]}, "ground_state": {"method": "r²SCAN", "program": "our DFT code", "energy_above_hull_meV_per_atom": 0, "magnetic_order": "none"}, "notes_on_the_results": {"notes": ["As the Fermi level rises through the gap, the defect's charge goes from +1 to 0. (+1/0) lies 2.34 eV above the valence-band top and 0.43 eV below the conduction-band bottom. No negative state was found to be stable in the gap (but no starting structure put a second electron into the first one's distortion).", "Counting from the valence-band top, the study from r²SCAN's energies, in the same gap, has (+1/0) at 2.54 eV. That study's energy at a charge of 0 isn't plain r²SCAN's, whose self-interaction tends to spread a carrier. The trapped electron's energy is taken from its orbital, as calculated in the same structure without that carrier. Not all of that study's levels are settled.", "At a charge of +1, it has 3 O at 1.93 to 2.13 Å and 4 N at 1.98 to 2.11 Å, where Nb had 3 O at 1.99 to 2.17 Å and 4 N at 2.04 to 2.20 Å. At a charge of 0, with one unpaired electron and 53% of the atoms' spin on one W, it has 3 O at 1.96 to 2.10 Å and 4 N at 2.01 to 2.10 Å, where Nb had 3 O at 1.99 to 2.17 Å and 4 N at 2.04 to 2.20 Å.", "In HSE06 some of the charge is in a band at a charge of −1, so that state is left out.", "Where W has a partly filled d or f shell, its levels are less sure, since its structures and spins come from semilocal functionals, and a hybrid too can misplace such a shell. At a charge of −1 the extra electrons spread widely from each of the search's usual starting structures that settled in PBEsol, whose conduction band lies too low. So four distorted starting structures were relaxed again at a k-point where that band lies 0.21 eV higher. None gave a settled structure with those electrons localised in the gap. A DX centre isn't ruled out.", "These further numbers aren't settled. A state at a charge of −1 isn't counted, since some of the charge is in a band. If it is counted, then by HSE06's own states, at +1, 0 and −1, (0/−1) lies 0.05 eV below the conduction-band bottom. The energy of so spread an electron depends on the cell. At its one k-point, the perfect crystal's lowest empty level lies 0.03 eV above the conduction-band bottom, and the electron gains up to 0.13 eV by exchange with itself."]}, "run_times": {"this_property": ["Our DFT code, r²SCAN single point (12 atoms, 80 k-points): 10 s on 4 vCPUs (Intel Xeon Platinum 8488C).", "Our DFT code, HSE06 single point with band energies (12 atoms, 80 k-points, bands at 5 k-points): 65 s on 16 vCPUs (AMD EPYC).", "Our DFT code, r²SCAN single point with band energies (12 atoms, 160 k-points, bands at 4 k-points): 11 s on 4 vCPUs (AMD EPYC).", "Our DFT code, r²SCAN DFPT Γ-point phonons, permittivity and Born charges with their ground state (12 atoms, 120 k-points, further k-points of its own for the field's response): 26 s on 16 vCPUs (AMD EPYC).", "pydefect, finite-size charge corrections, 20 runs: 2 to 4 s each on 4 vCPUs, summing to 53 s.", "Its runs, timed or not, include those on the perfect crystal, and the semilocal search for the defect's structures."]}}